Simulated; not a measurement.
{"formula": "La6Sb3P2Se", "space_group": "C2/m", "property": "orbital make-up of the electronic states", "method": {"name": "r²SCAN+rVV10, with Löwdin's projections of the states", "program": "our DFT code", "known_error": "In our tests on 61 crystals, our DFT code and VASP agreed within 0.05 eV on a centre and 1 point on a share nine times in ten, but another choice of orbitals often changes a share by 10 to 60% of itself, and typically moves a centre by 0.1 eV, or by 0.3 for an early metal's d and 0.7 for a metal's p."}, "notes": ["Our DFT code projects the states on free atoms' orbitals, made orthogonal by Löwdin's method, and our own script averages over energy, so counts and shares are approximate.", "A shell's centre is the mean energy of the middle 80% of its filled states, over all its element's atoms, and its marks are the means around their 10% and 90% points. Its count includes its share of the bonds, so a formally empty shell has one too.", "Energies are from the Fermi level, and states are counted down to −12 eV, or −17 for La 5d, Sb 5s, Sb 5p, P 3p and Se 4p. A shell may have gaps between its marks, so its centre is a mean and needn't be a level. Weight in a distant band can pull a mark far out, and the centre too.", "Densities of states are of both spins, and are converged to about 5%, except beside narrow peaks and in dips. Those at the Fermi level are averaged over about 0.1 eV, so beside a steep edge they take in its tail.", "The rest of the states lies in shells that aren't named, such as most elements' outer s, or in no orbital, as between the atoms. Most metals' empty p shells aren't projected on, so their neighbours' counts and shares take in part of that weight.", "The d shell of La is wide enough to take in part of the neighbours' states, so its weight in the filled states and at the Fermi level can be too high.", "The f shell of La is empty in the free atom, so its count is mixed in from other states, and its weight in the filled states and at the Fermi level depends much on the projection.", "These states are calculated without spin–orbit coupling, which would split Sb 5p and Se 4p."], "values": {"filled_shells": {"La 5d": {"electrons_per_atom": 2.0, "centre_eV": null, "lower_mark_eV": null, "upper_mark_eV": -1.0}, "La 4f": {"electrons_per_atom": 0.2, "centre_eV": -1.84, "lower_mark_eV": -4.6, "upper_mark_eV": -0.7}, "Sb 5s": {"electrons_per_atom": 1.5, "centre_eV": -8.82, "lower_mark_eV": -9.0, "upper_mark_eV": -8.5}, "Sb 5p": {"electrons_per_atom": 3.7, "centre_eV": -1.98, "lower_mark_eV": -3.0, "upper_mark_eV": -1.2}, "P 3p": {"electrons_per_atom": 3.9, "centre_eV": -2.41, "lower_mark_eV": -3.2, "upper_mark_eV": -1.5}, "Se 4p": {"electrons_per_atom": 4.6, "centre_eV": -4.04, "lower_mark_eV": -4.4, "upper_mark_eV": -2.9}}, "states_at_the_fermi_level_per_eV_per_atom": 0.23, "mean_states_per_eV_per_atom_in_ranges_from_the_fermi_level": {"−1.5 to 0 eV": 0.33, "−0.3 to 0 eV": 0.18, "0 to 0.3 eV": 0.32, "0 to 1.5 eV": 0.61}, "shares_at_the_fermi_level_percent": {"La 5d": 74, "La 4f": 9, "Sb 5p": 8, "P 3p": 4, "Se 4p": 1, "the rest": 4}, "states_at_the_fermi_level_per_eV_per_atom_of_its_element": {"La 5d": 0.33, "La 4f": 0.042, "Sb 5s": 0.001, "Sb 5p": 0.073, "P 3p": 0.05, "Se 4p": 0.034}}, "structure": {"cell": {"a": 19.401, "b": 4.443, "c": 8.914, "beta": 103.4}, "sites": [["La", "4i", 0.1666, 0, 0.5981], ["La", "4i", 0.1715, 0, 0.0725], ["La", "4i", 0.4938, 0, 0.2509], ["Sb", "2a", 0, 0, 0], ["Sb", "4i", 0.3358, 0, 0.6663], ["P", "4i", 0.3335, 0, 0.1675], ["Se", "2c", 0, 0, 0.5]], "relaxed_in": "r²SCAN+rVV10", "starting_structure": "a calculated one from the Alexandria database"}, "ground_state": {"method": "r²SCAN+rVV10", "program": "our DFT code", "energy_above_hull_meV_per_atom": 32, "magnetic_order": "none"}, "notes_on_the_results": {"notes": ["Part of La 5d lies far down, among the s bands, which pull its lower mark down to −7.8 eV, and can pull its centre too, which comes out at −2.71 eV, so neither is given as a value.", "Within 1.5 eV of the Fermi level the density of states, per eV and atom and averaged over about 0.1 eV, is highest (1.29) at the upper end of that range. Within 1.5 eV of the Fermi level it is lowest (0.053) at −0.65 eV."]}, "run_times": {"this_property": ["Our DFT code, r²SCAN+rVV10 single point with density of states (12 atoms, 256 k-points, 1,800-point k-mesh for the density of states): 1.8 min on 16 vCPUs (AMD EPYC)."]}}